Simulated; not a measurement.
{"formula": "NaGaO2", "space_group": "Pna2_1", "property": "point defect", "of": {"defect": "Na on Ga's site"}, "method": {"name": "r²SCAN supercell at one k-point, searched from several starting structures in PBEsol, corrected for its size, and set against HSE06's band edges", "program": "VASP 6.6.1, with our DFT code for the band edges and the permittivity, and pydefect 0.10.1 for the correction", "known_error": "This sort of defect wasn't checked systematically, but donors' levels deeper than 0.1 eV were 0.4 eV from measured ones on average, and anion vacancies' 0.6 eV, and localised holes were up to 0.8 eV too deep; formation energies were 0.5 eV off for Schottky and Frenkel pairs, nearly all in halides, and a like calculation of neutral oxygen vacancies was 0.8 eV off."}, "notes": ["Charges from +4 to −2 were calculated, in a supercell of 64 atoms whose images lie 10.5 Å apart. There, at one mean-value k-point, away from Γ, VASP relaxed 28 defect structures with PBEsol, and then, with r²SCAN, the best at each charge that the defect held. A relaxation stops, often at its first step in the second functional, once it is predicted to gain under 4 meV more in the first or 8 meV in the second, and that gain is counted. One that runs out of steps may have up to 50 meV left. The size correction (after Kumagai and Oba) uses a static permittivity of 5.3 to 6.8 by axis.", "The remaining notes are on the crystal's structure and ground state.", "The gap in r²SCAN is typically 20 to 30% too narrow, by our tests."], "caution": "Some of these results are doubtful; see the notes after them.", "values": {"host_band_gap_eV": 4.66, "stable_charges": null, "transition_levels": [{"charges": "0/-1", "above_valence_band_eV": null, "below_conduction_band_eV": null}, {"charges": "-1/-2", "above_valence_band_eV": 3.44, "below_conduction_band_eV": 1.22, "kind": "hole localised at the defect"}], "formation_energy_with_fermi_level_at_valence_band_top_eV": {"0": null, "-1": 4.88, "-2": 8.32}, "formation_energy_with_fermi_level_in_mid_gap_eV": 2.55, "growth_for_these_energies": {"favours_the_defect": "most", "chemical_potentials_from_elements_at_0_K_eV": {"Na": -1.7, "Ga": -4.34}, "in_equilibrium_with": ["O₂ gas at 1000 K and 1 bar", "solid Na₈Ga₂O₇ from the Materials Project"]}, "opposite_growth": {"chemical_potentials_from_elements_at_0_K_eV": {"Na": -1.16, "Ga": 0.0}, "in_equilibrium_with": ["solid GaO from our own calculations"], "adds_to_formation_energy_eV": 3.81}, "unpaired_electrons": {"-1": 1, "-2": 0}, "capture_of_a_carrier": {"charge_before": -1, "captures": "electron", "zero_phonon_line_eV": 1.22, "relaxation_energy_eV": 0.96, "mean_phonon_energy_meV": 53, "huang_rhys_factor": 17.9, "classical_barrier_to_nonradiative_capture_eV": 0.02, "emission_peak_if_radiative_eV": null, "emission_width_at_300_K_eV": null}}, "structure": {"cell": {"a": 5.516, "b": 7.189, "c": 5.284}, "sites": [["Na", "4a", 0.0673, 0.1225, 0], ["Ga", "4a", 0.0639, 0.6262, 0.0159], ["O", "4a", 0.0398, 0.5888, 0.3617], ["O", "4a", 0.1124, 0.1632, 0.4353]], "relaxed_in": "r²SCAN", "starting_structure": "a measured one from the Crystallography Open Database"}, "ground_state": {"method": "r²SCAN", "program": "our DFT code", "energy_above_hull_meV_per_atom": 0, "magnetic_order": "none"}, "notes_on_the_results": {"notes": ["Aligned by the mean electrostatic potential, HSE06's valence-band top lies 0.76 eV below r²SCAN's, and its conduction-band bottom 0.34 eV above r²SCAN's, whose gap is 3.56 eV with the supercell's settings. Unless it is said below, a deep level stays put while those edges move, so its depth changes by that edge's shift.", "The level (0/−1) isn't given: a further hole may well be held like the one before it, but this method can't show how deeply. At the level (−1/−2) the hole is localised on a single O (one with 1 Ga and 3 Na neighbours). Its energy is taken from the orbital that it empties, in the distorted cell with that orbital filled, since r²SCAN would spread it out, and moves with the valence-band top from r²SCAN to HSE06.", "At a charge of −2, it has 4 O at 2.13 to 2.16 Å, where Ga had 4 O at 1.85 Å. At a charge of +1, with one unpaired electron and 92% of the atoms' spin on four O, it has 4 O at 2.11 to 2.39 Å, where Ga had 4 O at 1.85 Å (of which 1 O is now 3.05 Å away), and lies 1.0 Å off the site, and one O atom has moved 1.6 Å off its site, and two O have formed a bond of 1.41 Å. At a charge of +2, it has 3 O at 2.12 to 2.39 Å, where Ga had 4 O at 1.85 Å (of which 2 O are now 3.00 to 3.37 Å away), and lies 1.5 Å off the site, and one O atom has moved 2.0 Å off its site, and two O have formed a bond of 1.43 Å. At a charge of +3, with one unpaired electron and 61% of the atoms' spin on one O, it has 5 O at 2.25 to 2.64 Å, where Ga had 4 O at 1.85 Å (of which 2 O are now 3.43 to 3.73 Å away), and lies 2.1 Å off the site, and one O atom has moved 2.0 Å off its site, and two O have formed a bond of 1.39 Å. At a charge of −1 the defect has the localised hole. 80% of its orbital is on one O, with 10% on another O nearby. The first O's bond to Ga, of 1.77 Å, lengthens by 0.08 Å, and its 3 bonds to Na, of 2.15 to 2.20 Å, lengthen by between 0.06 and 0.11 Å.", "At a charge of −1 the defect can capture an electron from the conduction-band bottom, which frees 1.22 eV. The atoms then move, by 2.4 amu^½ Å in mass-weighted distance, and give 0.96 eV to phonons, so the emission peaks at 0.26 eV. Of that relaxation, 0.34 eV is the correction for the cell's size, mostly for the ions' polarisation beyond it. The motion and its forces are only those within the cell. By the forces that set off that motion, the phonons' mean energy is 53 meV, and so the Huang–Rhys factor is 18. That makes the band 0.53 eV wide at half its height in the cold, and 0.60 eV at 300 K. The two states' parabolas cross 0.02 eV up, which is the classical barrier to capture without light. Any error in HSE06's gap passes into these energies. Stiff modes rule the phonons' mean energy, so the Huang–Rhys factor is a lower bound. By these energies so much of what the capture frees goes to phonons that it would hardly give light, so its peak and width are only for information. In our tests in GaN, this method's emission peaks were 0.15 to 0.9 eV too low.", "These further numbers aren't settled. A state at a charge of 0 isn't counted, since this method can't put a further, loosely held hole on the same footing as the trapped first one. If it is counted, then by r²SCAN's own states, at +4, +3, +2, +1, 0, −1 and −2, without the trapped one, (+1/0) lies 1.25 eV above the valence-band top, and (0/−1) lies 1.82 eV above the valence-band top.", "By this method a hole also traps itself in the perfect crystal, by 0.68 eV, so no more than the rest of its depth binds it to the defect. Whether a charge more positive than 0 is stable isn't known, since that turns on an energy that this method can't give.", "These numbers aren't settled, and are only for information. The charges that came out stable are +3, +2, +1, −1 and −2. With the Fermi level at the valence-band top, the formation energy came out at 1.54 eV at a charge of +3, 1.81 eV at +2, 2.51 eV at +1 and 4.63 eV or less at 0. A bound isn't a run's energy, but that of the next charge with a weakly bound carrier added. Counted from the valence-band top, the runs put the level (+3/+2) at 0.27 eV, the level (+2/+1) at 0.70 eV and the level (+1/−1) at 1.18 eV.", "O₂ is taken as no richer than at 1000 K and 1 bar, and all else is at 0 K. With the Fermi level less than 0.50 eV below the conduction-band bottom its energy is below zero, so it would form until it had pushed the Fermi level back. The supercell's shape and volume were held, and the strain around this Na reaches its images, so the formation energies may be too high or too low.", "The size correction reaches 1.6 eV, so the energy at a charge of −2 is less sure. At a charge of +3 it has moved so far that it is really an interstitial beside a vacancy. This Na has no valence electron left to give once the defect's charge is −2, so at +2 the further holes are on the host's atoms. Only the nearest neighbours are listed, so longer bonds may be left out. HSE06 often makes so wide a gap too narrow, by a few tenths of an eV or, in the widest, by over 2 eV, so levels may lie further from one edge or both than is given, and one just inside the true gap may be missed. The edges' error also passes into the formation energies of charged states, and of those with a shallow or localised carrier."]}, "run_times": {"this_property": ["Our DFT code, r²SCAN single point (16 atoms, 48 k-points): 7 s on 4 vCPUs (AMD EPYC).", "Our DFT code, HSE06 single point with band energies (16 atoms, 36 k-points, bands at 1 k-point): 28 s on 16 vCPUs (Intel Xeon).", "Our DFT code, r²SCAN single point with band energies (16 atoms, 96 k-points, bands at 4 k-points): 17 s on 4 vCPUs (Intel Xeon 6975P-C).", "Our DFT code, r²SCAN DFPT Γ-point phonons, permittivity and Born charges with their ground state (16 atoms, 48 k-points, further k-points of its own for the field's response): 1.7 min on 4 vCPUs (Intel Xeon 6975P-C).", "pydefect, finite-size charge corrections, 35 runs: 2 to 4 s each on 4 vCPUs, summing to 86 s.", "Its runs, timed or not, include those on the perfect crystal, and any on an element, but not those behind its hull of competing phases."]}}